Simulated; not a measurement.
{"molecule": "B(allyl)Me2", "what": "The cross section and rate for the ionisation of (allyl)dimethylborane by electrons, with its polarisability, in the gas", "formula": "C5H11B", "ligands": {"allyl": "allyl", "Me": "methyl"}, "about": "Each species is calculated as one molecule in vacuum, in its lowest form found. Molecules are chosen to fill series, and some have never been made.", "series": ["The ions of M(allyl)Me2, in the gas", "The ions of BMe2X, in the gas"], "method": {"structure": "The lowest form found of the neutral, a singlet, from starts that the learned potential OrbMol-v2 proposed. It was relaxed in ωB97X-D3(BJ), in PySCF.", "cross_section": "The binary-encounter-Bethe (BEB) model of Kim and Rudd (Phys. Rev. A 50, 3954), a formula with no fitted constant, on the binding and kinetic energies of Hartree–Fock orbitals from PySCF 2.15.1. Those are in def2-TZVP. The level with the largest share (98%) of the orbital that ωB97X-D3(BJ)'s ion lacks is moved to ωB97M-V's vertical ionisation energy, as is any that lies above that, and the others keep Hartree–Fock's energies, which are often too deep. The rates depend strongly on those levels, so they're rougher than the peak. It's the total over all the ions that a collision gives, but leaves out excitation followed by autoionisation. Orbitals of like energies are listed together.", "on_G₀W₀'s_levels": "The same sum, on ωB97X-D3(BJ)'s orbitals in that basis, with their binding energies from PySCF's G₀W₀ (density-fitted, by analytic continuation), and with no level moved. Each estimates a band of the photoelectron spectrum, without spin–orbit coupling, though beyond about 20 eV a real band often breaks up into satellites. Levels that DFT puts deeper than 40 eV only keep DFT's energies, and are marked so. A level's make-up is Löwdin's, in the free atoms' orbitals.", "dipole_and_polarisability": "ωB97M-V without its VV10 term, in PySCF, with all electrons in x2c-TZVPPall and diffuse functions. The polarisability is the electronic part alone, from the dipole in small static fields."}, "checks_against_measurements": ["On 13 measured peak cross sections of main-group molecules (etchants, CO2 and halides of Si, Ga, Ge and Sn), BEB on Hartree–Fock's levels is off by a mean of 1.54 Å² (20.6%), and it misses the limits that were set beforehand (20% in values, 50% in their differences, and 85% of those with the right sign). Its mean signed error is -9.8%, and its largest is 3.71 Å². Its differences between related molecules are 38% off, and 10 of the 11 that are clearly not zero have the right sign. On those 13, BEB on G₀W₀'s levels is off by 22.7%, and misses the limits too. On 7 more (alcohols, oxides of nitrogen and C2H2), which are too few to judge, the two are off by 12.5% and 20.6%, or 16.1% and 19.5% with a rough value for SiMe4.", "The rates, and the cross sections away from the peak, aren't checked.", "On 240 measured photoelectron bands up to 20 eV, of 50 small closed-shell molecules with no metal (matched in order), G₀W₀ is off by a mean of 0.24 eV (1.6%) and at most 1.0 eV, which passes the limit of 3% that was set beforehand. On 58 measured first bands of closed shells, many with heavy atoms, G₀W₀ is off by a mean of 0.15 eV (1.3%) and at most 0.5 eV, which passes the limit of 3% that was set beforehand. Radicals' aren't checked.", "On 16 measured polarisabilities (of hydrides, halides, three metallocenes and OsO4), ωB97M-V is off by a mean of 0.31 Å³ (3.6%), which passes the limit of 6% that was set beforehand, as do its trends. It had no case like this one, so this counts as unchecked."], "vertical_ionisation_energy_eV": {"ωB97M-V": 9.19, "PBE0-D3(BJ)": 9.01, "r²SCAN-D4": 8.86, "B2GP-PLYP-D3(BJ)": 9.23, "CCSD(T)": 9.42}, "Hartree–Fock_orbitals_[binding_eV,kinetic_eV,electrons]": [[9.4, 28.7, 2, "moved to the ionisation energy"], [12.0, 33.7, 2], [12.3, 32.2, 2], [13.3, 29.8, 2], [14.1, 29.2, 2], [14.4, 26.5, 4], [15.1, 25.4, 2], [15.6, 24.2, 2], [15.9, 30.5, 2], [16.5, 30.0, 2], [17.4, 27.5, 2], [20.5, 32.9, 2], [24.9, 35.3, 4], [26.4, 33.7, 2], [28.8, 38.4, 2], [206.4, 296.6, 2], [305.0, 435.9, 10]], "BEB_cross_section_Å²": {"10 eV": 0.14, "12 eV": 0.498, "15 eV": 1.67, "20 eV": 5.03, "30 eV": 10.1, "50 eV": 14.2, "70 eV": 15.1, "100 eV": 14.6, "200 eV": 11.5, "500 eV": 6.69, "1000 eV": 4.04}, "its_peak": {"eV": 74, "Å²": 15.1}, "BEB_rate_coefficient_for_Maxwellian_electrons_m³_per_s": {"kT = 2 eV": {"value": 3.2e-16, "with_the_methods'_highest_and_lowest_ionisation_energies": [2.9e-16, 3.7e-16]}, "kT = 3 eV": {"value": 2.6e-15, "with_the_methods'_highest_and_lowest_ionisation_energies": [2.5e-15, 2.9e-15]}, "kT = 5 eV": {"value": 1.8e-14, "with_the_methods'_highest_and_lowest_ionisation_energies": [1.8e-14, 1.9e-14]}, "kT = 10 eV": {"value": 9.9e-14, "with_the_methods'_highest_and_lowest_ionisation_energies": [9.8e-14, 1e-13]}}, "on_G₀W₀'s_levels": {"G₀W₀_levels_[binding_eV,kinetic_eV,electrons,make-up]": [[9.4, 30.9, 2, "88% C 2p"], [11.2, 34.5, 2, "64% C 2p"], [11.5, 32.7, 2, "70% C 2p"], [12.6, 30.4, 2, "55% C 2p, 40% H 1s"], [13.2, 30.6, 2, "63% C 2p, 35% H 1s"], [13.7, 27.1, 4, "58% C 2p, 38% H 1s"], [14.3, 26.6, 2, "60% C 2p, 30% H 1s"], [14.7, 24.8, 2, "60% C 2p, 28% H 1s"], [14.8, 30.2, 2, "70% C 2p, 22% H 1s"], [15.2, 29.9, 2, "63% C 2p"], [16.0, 27.9, 2, "67% C 2p, 21% H 1s"], [18.5, 33.5, 2, "37% C 2p, 31% H 1s"], [22.0, 36.1, 4, "48% C 2s, 30% H 1s"], [23.1, 34.5, 2, "49% C 2s, 28% H 1s"], [24.8, 38.7, 2, "66% C 2s"], [186.1, 296.2, 2, "99% B 1s", "DFT's"], [279.0, 435.4, 10, "99% C 1s", "DFT's"]], "BEB_cross_section_Å²": {"10 eV": 0.0872, "12 eV": 0.529, "15 eV": 2.1, "20 eV": 6.01, "30 eV": 11.6, "50 eV": 15.9, "70 eV": 16.7, "100 eV": 16.1, "200 eV": 12.5, "500 eV": 7.26, "1000 eV": 4.37}, "its_peak": {"eV": 71, "Å²": 16.7}, "BEB_rate_coefficient_for_Maxwellian_electrons_m³_per_s": {"kT = 2 eV": 3.5e-16, "kT = 3 eV": 3.1e-15, "kT = 5 eV": 2.1e-14, "kT = 10 eV": 1.1e-13}, "agreement": "Its first level, at 9.43 eV, is 3% above ωB97M-V's vertical ionisation energy. Its peak is 11% above that on Hartree–Fock's levels, and its rate at kT = 3 eV is 16% above theirs."}, "in_ωB97M-V": {"dipole_moment_D": 0.59, "mean_polarisability_Å³": 11.8}, "atoms_in_ωB97X-D3(BJ)_Å": "B 0.000 0.000 0.000; C -1.175 0.292 1.024; C -1.312 -0.641 2.192; C -1.138 -0.310 3.474; H -1.111 1.341 1.363; H -2.092 0.256 0.400; H -1.553 -1.685 1.950; H -0.899 0.718 3.770; H -1.232 -1.051 4.274; C 0.333 1.077 -1.099; H -0.417 1.874 -1.217; H 0.539 0.623 -2.083; H 1.283 1.560 -0.797; C 0.814 -1.345 0.080; H 0.128 -2.188 -0.127; H 1.181 -1.522 1.105; H 1.657 -1.418 -0.623", "run_times": ["ωB97X-D3(BJ) relaxations of a neutral species, with its vibrations, and its single points in four functionals and with spin–orbit coupling, and its ions at that structure, its Hartree–Fock orbitals and its dipole in small fields, in PySCF (17 atoms): 382 s on 8 vCPUs (AMD EPYC).", "ωB97X-D3(BJ) single points of a neutral and its cation, with the neutral's Hartree–Fock orbitals and G0W0 levels, in PySCF (17 atoms): 60 s on 4 vCPUs (AMD EPYC)."]}